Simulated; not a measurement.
{"formula": "SrTiO3", "space_group": "Pm-3m", "property": "a dopant's or impurity's charge states, levels and formation energy", "of": {"defect": "Cd on Ti's site"}, "series": ["Guests on Ti's site in SrTiO3 (Pm-3m)", "Cd on Ti's site in different crystals"], "results": {"r²SCAN": {"method": {"name": "r²SCAN supercell at one k-point, searched from several starting structures in PBEsol, with more supplied afterwards, corrected for its size, and set against HSE06's band edges, with the energies of the states that are stable or nearly so from a larger supercell of 130 atoms", "program": "VASP 6.6.1 for the supercells and the alignment of the band edges, and our DFT code for the host's permittivities, gap in HSE06 and competing phases, with our own scripts for the search, the relaxations and the size correction", "known_error": "As it's run here, against 16 measured levels of s and p elements on a site (12 in Si or Ge), this method was 0.09 eV off on average, or 7% of the gap (34% at worst), where guessing mid-gap is 31% off. That passed our mark. It gave no value for 2 more. The tests of the method as it's run here weren't blind: the calculation, and our rules for which values count, were refined after results on those cases had been seen, though nothing was fitted to them. Formation energies were checked only for 8 interstitial 3d metals in Si, and were 0.43 eV (16%) from measured ones on average, and mostly too low.", "formation_energies": "They are VASP's, all lowered by 0.14 eV, which is our DFT code's difference from it on single points at a charge of −2, each with its own elements. That is because VASP's PAW files here are lighter."}, "values": {"host_band_gap_in_HSE06_eV": 3.33, "stable_charges": [2, -2], "further_charges_may_be_stable": true, "transition_levels": [{"charges": "+2/-2", "above_valence_band_eV": null, "below_conduction_band_eV": null}], "formation_energy_with_fermi_level_at_valence_band_top_eV": {"+2": 1.72, "0": 3.23, "-1": 4.02, "-2": 4.68}, "formation_energy_with_fermi_level_in_mid_gap_eV": 1.35, "growth_for_these_energies": {"favours_the_defect": "most", "chemical_potentials_from_elements_at_0_K_eV": {"Cd": -1.42, "Ti": -8.87}, "in_equilibrium_with": ["O₂ gas at 1000 K and 1 bar", "solid CdO from the Materials Project", "solid Sr₄Ti₃O₁₀ from the Materials Project"]}}, "bader_charges": {"method": "Bader's partition of r²SCAN's density in our DFT code, on VASP's structures and spins, in units of e. They are usually much smaller than formal charges.", "by_the_cell's_charge": {"+2": {"guest": 1.32, "atom_that_it_replaces": 2.34, "nearest_neighbours": [{"element": "O", "count": 5, "mean_charge": -1.17, "in_the_perfect_crystal": -1.32}]}, "−2": {"guest": 1.33, "atom_that_it_replaces": 2.34, "nearest_neighbours": [{"element": "O", "count": 6, "mean_charge": -1.29, "in_the_perfect_crystal": -1.32}]}}}, "second_code": {"method": "Our DFT code repeated the stable states in r²SCAN as single points on VASP's structures and spins, with its own PAW files and its own energies of the elements. It then searched each for a lower electronic state, with the spin free and the atoms held. The structures, the band edges, any change in a larger supercell and any hydrogen-like estimate are taken from the first calculation, so those aren't checked.", "formation_energy_from_the_elements_in_mid_gap": {"VASP_eV": 8.95, "dft_eV": 8.81, "difference_as_percent": -1.6}, "search_by_charge": {"+2": "It found no state more than 0.05 eV lower.", "−2": "It found no state more than 0.05 eV lower."}}}, "HSE06": {"method": {"name": "HSE06 supercell at one k-point, with the atoms relaxed from where r²SCAN left them after a search in PBEsol, and also from where the other hybrid did, and from the structures that were supplied afterwards, and corrected for its size, with r²SCAN's changes of energy in a larger supercell of 130 atoms", "program": "Our DFT code, after the semilocal runs in VASP 6.6.1, with our own scripts for the search, the relaxations and the size correction", "known_error": "As it's run here, against 18 measured levels of s and p elements on a site (13 in Si or Ge), this method was 0.08 eV off on average, or 9% of the gap (36% at worst), and mostly too high, where guessing mid-gap is 32% off. That passed our mark. The tests of the method as it's run here weren't blind: the calculation, and our rules for which values count, were refined after results on those cases had been seen, though nothing was fitted to them."}, "values": {"host_band_gap_eV": 3.33, "stable_charges": [2, -2], "further_charges_may_be_stable": true, "transition_levels": [{"charges": "+2/-2", "above_valence_band_eV": 0.82, "below_conduction_band_eV": 2.51}]}}, "DD-RSH-CAM": {"method": {"name": "DD-RSH-CAM supercell at one k-point, with the atoms relaxed from where r²SCAN left them after a search in PBEsol, and also from where the other hybrid did, and from the structures that were supplied afterwards, and corrected for its size, with r²SCAN's changes of energy in a larger supercell of 130 atoms", "program": "Our DFT code, after the semilocal runs in VASP 6.6.1, with our own scripts for the search, the relaxations and the size correction", "known_error": "As it's run here, against 16 measured levels of s and p elements on a site (13 in Si or Ge), this method was 0.10 eV off on average, or 10% of the gap (42% at worst), and mostly too high, where guessing mid-gap is 31% off. That passed our mark. It gave no value for 2 more. The tests of the method as it's run here weren't blind: the calculation, and our rules for which values count, were refined after results on those cases had been seen, though nothing was fitted to them."}, "values": {"host_band_gap_eV": 4.27, "stable_charges": [2, -2], "further_charges_may_be_stable": true, "transition_levels": [{"charges": "+2/-2", "above_valence_band_eV": 1.34, "below_conduction_band_eV": 2.92}]}}}, "formation_energy_from_the_elements_in_mid_gap": {"about": "The guest comes from its element at 0 K, and any atom that it replaces returns to its own, so no compound limits their chemical potentials. The Fermi level is in the middle of HSE06's gap, and each method has its own lowest charge there. The elements have r²SCAN's structures and magnetic orders in each method, but for weak moments and moves worth under 0.05 eV, and any change that r²SCAN found in a larger supercell is added in each. Unless it's noted otherwise, the r²SCAN and rev-vdW-DF2 values are VASP's, shifted by our DFT code's difference from it on single points in r²SCAN. The HSE06 value comes from the same code and supercells as its levels, with no dispersion forces. The rev-vdW-DF2 value comes from single points in VASP on r²SCAN's structures and spins, at each charge within 0.5 eV of the lowest in r²SCAN. HSE06's and rev-vdW-DF2's formation energies haven't been checked against measurements. HSE06's value rests on elemental Ti, and a hybrid is poorly suited to a metal with partly filled d bands.", "r²SCAN": {"program": "VASP, shifted towards our DFT code", "charge": -2, "energy_eV": 8.81}, "HSE06": {"program": "our DFT code", "charge": -2, "energy_eV": 8.85, "by_charge_with_fermi_level_at_valence_band_top_eV": {"+2": 8.89, "−2": 12.18}}, "rev-vdW-DF2": {"program": "VASP, shifted towards our DFT code", "charge": -2, "energy_eV": 8.56}, "agreement": {"on_the_sign": "they agree", "spread_eV": 0.29, "spread_as_percent_of_the_mean_size": 3}}, "explaining_quantities": {"about": "These are for the first supercell, and the charges that came out stable, except those whose energy is only an estimate. Each functional relaxes from the last one's structure, and stops once it's predicted to gain under 8 meV more (16 in r²SCAN, after its first step), so distances may be a few hundredths of an Å off its own minimum, or still the last one's. One k-point can split bonds that should be equal, by as much as 6% for a soft centre in a narrow gap, and so a splitting of that size doesn't show a real distortion. A guest's move off its site may be false too. Orbitals are Kohn–Sham ones at the supercell's one k-point, which misses the band edges, and count from that functional's own valence-band top with no correction for the cell's charge, so they aren't transition levels. The nearest atoms needn't all be bonded.", "host_band_edges_on_r²SCAN's_structure_with_the_mean_potentials_aligned": {"r²SCAN": {"valence_band_top_eV": 0.0, "conduction_band_bottom_eV": 2.24}, "HSE06": {"valence_band_top_eV": -0.7, "conduction_band_bottom_eV": 2.63}}, "r²SCAN": {"moments_and_shares": "within VASP's atomic spheres", "nearest_atoms_of_the_replaced_atom_Å": {"O": [1.95, 1.95, 1.95, 1.95, 1.95, 1.95]}, "by_charge": {"+2": {"nearest_atoms_Å": {"O": [2.07, 2.07, 2.17, 2.25, 2.42, 2.62]}, "guest_off_its_site_Å": 0.19, "largest_move_of_a_host_atom_Å": 1.25, "the_cell's_moment_μB": 0, "highest_filled_orbital": {"eV": -0.29, "percent_on_the_guest": 0}, "lowest_empty_orbital": {"eV": 2.64, "percent_on_the_guest": 7}}, "-2": {"nearest_atoms_Å": {"O": [2.14, 2.14, 2.16, 2.16, 2.17, 2.17]}, "guest_off_its_site_Å": 0.0, "largest_move_of_a_host_atom_Å": 0.42, "the_cell's_moment_μB": 0, "highest_filled_orbital": {"eV": -0.2, "percent_on_the_guest": 16}, "lowest_empty_orbital": {"eV": 2.82, "percent_on_the_guest": 0}}}}, "HSE06": {"moments_and_shares": "Hirshfeld's and Voronoi's, in our DFT code", "nearest_atoms_of_the_replaced_atom_Å": {"O": [1.95, 1.95, 1.95, 1.95, 1.95, 1.95]}, "by_charge": {"+2": {"nearest_atoms_Å": {"O": [2.07, 2.08, 2.16, 2.23, 2.71]}, "guest_off_its_site_Å": 0.14, "largest_move_of_a_host_atom_Å": 1.28, "the_cell's_moment_μB": 0, "highest_filled_orbital": {"eV": -0.34, "percent_on_the_guest": 0}, "lowest_empty_orbital": {"eV": 3.93, "percent_on_the_guest": 1}}, "-2": {"nearest_atoms_Å": {"O": [2.14, 2.14, 2.16, 2.16, 2.16, 2.16]}, "guest_off_its_site_Å": 0.0, "largest_move_of_a_host_atom_Å": 0.38, "the_cell's_moment_μB": 0, "highest_filled_orbital": {"eV": -0.32, "percent_on_the_guest": 12}, "lowest_empty_orbital": {"eV": 3.98, "percent_on_the_guest": 0}}}}, "DD-RSH-CAM": {"moments_and_shares": "Hirshfeld's and Voronoi's, in our DFT code", "nearest_atoms_of_the_replaced_atom_Å": {"O": [1.95, 1.95, 1.95, 1.95, 1.95, 1.95]}, "by_charge": {"+2": {"nearest_atoms_Å": {"O": [2.08, 2.09, 2.16, 2.22, 2.54, 2.75]}, "guest_off_its_site_Å": 0.1, "largest_move_of_a_host_atom_Å": 1.28, "the_cell's_moment_μB": 0, "highest_filled_orbital": {"eV": -0.35, "percent_on_the_guest": 0}, "lowest_empty_orbital": {"eV": 4.87, "percent_on_the_guest": 3}}, "-2": {"nearest_atoms_Å": {"O": [2.15, 2.15, 2.16, 2.17, 2.17, 2.17]}, "guest_off_its_site_Å": 0.0, "largest_move_of_a_host_atom_Å": 0.37, "the_cell's_moment_μB": 0, "highest_filled_orbital": {"eV": -0.42, "percent_on_the_guest": 1}, "lowest_empty_orbital": {"eV": 4.94, "percent_on_the_guest": 0}}}}}, "structure": {"host": {"relaxed_in": "r²SCAN", "relaxed_by": "our DFT code", "cell": {"a": 3.907}, "sites": [["Sr", "1a", 0, 0, 0], ["Ti", "1b", 0.5, 0.5, 0.5], ["O", "3c", 0, 0.5, 0.5]], "starting_structure": "a measured one from the Crystallography Open Database"}, "defect_in_r²SCAN": {"supercell_vectors_Å": [[3.907, 7.813, 3.907], [3.907, 3.907, -7.813], [-3.907, 7.813, -3.907]], "the_16_nearest_atoms_from_the_guest_by_charge_Å": {"+2": [["O", 0.27, -2.04, -0.12], ["O", -0.12, 2.07, -0.06], ["O", -0.07, -0.01, 2.17], ["O", 2.24, 0.13, 0.12], ["O", -0.89, 0.05, -2.25], ["O", -2.38, -1.08, 0.04], ["Sr", 2.08, -1.91, 1.96], ["Sr", 2.19, -1.98, -1.76], ["Sr", -1.79, 2.03, 2.12], ["Sr", -1.76, -2.01, 2.18], ["Sr", 2.16, 2.01, -1.82], ["Sr", 2.1, 1.91, 2.0], ["Sr", -1.8, -2.21, -2.01], ["Sr", -1.89, 2.23, -1.94], ["Ti", -3.88, 0.19, 0.08], ["Ti", 0.11, -3.89, 0.04]], "-2": [["O", -2.13, -0.23, -0.08], ["O", 2.13, 0.22, 0.09], ["O", 0.1, 0.35, -2.13], ["O", -0.1, -0.35, 2.13], ["O", 0.17, -2.14, -0.32], ["O", -0.17, 2.14, 0.33], ["Sr", -1.95, 1.94, -1.95], ["Sr", 1.95, -1.94, 1.95], ["Sr", 1.95, 1.95, 1.96], ["Sr", -1.95, -1.95, -1.96], ["Sr", -1.97, -1.99, 1.92], ["Sr", 1.98, 1.98, -1.92], ["Sr", -1.99, 1.93, 1.99], ["Sr", 1.98, -1.94, -1.99], ["Ti", 0.01, 0.0, -3.91], ["Ti", -0.01, -0.01, 3.91]]}}}, "notes": {"on all the methods": ["The perfect crystal gains by a distortion that a defect or a carrier set off in another calculation, so it is probably unstable at 0 K. These numbers count from the undistorted form, and a state whose cell has taken up that distortion comes out too low.", "Charges from +2 to −2 were calculated, in a supercell of 60 atoms whose images lie 9.6 Å apart. There, at one mean-value k-point, away from Γ, VASP relaxed 77 defect structures with PBEsol, and then, with r²SCAN, the best at each charge that the defect held. A relaxation stops, often at its first step in the second functional, once it is predicted to gain under 4 meV more in the first or 8 meV in the second (16 after its first step), and that gain is counted. One that runs out of steps may have up to 50 meV left. The size correction (after Kumagai and Oba) uses a static permittivity taken as over 200. In our DFT code's perturbation theory with r²SCAN a polar vibration is imaginary, at 91i cm⁻¹, so the crystal has no static permittivity of its own, and that vibration is taken as real and very soft. Of the structures in PBEsol, 40 began from random distortions, at charges of +1, 0, −1 and −2, and five of these came to no usable end. Where PBEsol left other forms near the best there, the lowest few were relaxed in r²SCAN too. Last, at +1 and 0, 13 in PBEsol began with two of the host's O atoms joined, which led to a lower state at a charge of +1 and 0. That stage, with its finds carried to nearby charges, lowered the first supercell's own state by 1.11 eV at +1 and 0.15 eV at 0. After all that, two more structures were supplied, since other runs of ours suggested a lower state or a further stable charge. At +1 there was one from a separate search of ours for the same defect, in r²SCAN and HSE06, whose moves of the atoms were copied from a wider supercell. At +2 there was one that we had reached by relaxations, at this charge or others, from a structure that our searches by DFT had found for another guest in this crystal. Each was relaxed in r²SCAN in the first supercell and, if it was sound there, in the larger one, which decides. At +2 it gave the only state that the defect holds by itself in r²SCAN. At +1 it gave no clearly lower state that is counted in r²SCAN. This study's search in PBEsol hadn't reached +2.", "This Cd has no valence electron left to give once the defect's charge is −2, so at +2 the further holes are on the host's atoms.", "Only the nearest neighbours are listed, so longer bonds may be left out.", "Every value leaves out spin–orbit coupling, which in r²SCAN narrows the host's gap by 0.02 eV (1%).", "The host was relaxed with its symmetry kept. On a coarser k-mesh that both codes took, VASP's gap with the supercell's PAW files differs from our DFT code's in HSE06 by −0.077 eV (−2.3%), and in DD-RSH-CAM by −0.089 eV (−2.1%). The conduction-band bottom is set by our DFT code's gap, so depths below it from VASP's cells would change by as much against VASP's own.", "DD-RSH-CAM's share of exact exchange comes from the electronic permittivity in r²SCAN, and wasn't made self-consistent. Fitted to the screening in the random-phase approximation on r²SCAN's bands, its inverse range is 1.43 Å⁻¹.", "The search can still miss a lower structure. In 91 settled defects of a random sample, twelve further random starting structures at each charge that they held lowered the least energy at some Fermi level by over 0.1 eV in 11, in r²SCAN's first supercell. The median of those falls was 0.4 eV (17% of the gap), and the largest 1.9 eV. Counting unstable charges too, 27 of 424 states fell by over 0.1 eV. This record's values include no such further random structures.", "At a charge of 0, the search's last stage replaced its earlier state, for a gain of under 0.5 eV. That earlier state could still be the lower in a larger supercell or a hybrid.", "To scale any error here, 0.1 eV is 3% of this crystal's gap in HSE06. The tests and other runs of ours that the methods' notes cite mostly used earlier builds of the programs."], "on r²SCAN": ["Aligned by the mean electrostatic potential, HSE06's valence-band top lies 0.70 eV below r²SCAN's, and its conduction-band bottom 0.39 eV above r²SCAN's, whose gap is 2.24 eV with the supercell's settings. Unless it is said below, a deep level stays put while those edges move, so its depth changes by that edge's shift.", "With r²SCAN, VASP also relaxed the states that are stable or nearly so in a larger supercell, of 130 atoms whose images lie 12.4 Å apart, and corrected them likewise. That changed their energies by −0.31 eV at +2, −0.15 eV at +1, −0.16 eV at 0, −0.11 eV at −1, −0.11 eV at −1 with the hole trapped and −0.05 eV at −2. The results include those changes, while the structures and the relaxation that follows a capture are the first cell's. Any other charge takes the change of the nearest one that was repeated without a trapped carrier. Counting from the valence-band top, the first cell alone gave (+2/−2) at 0.68 eV. Not all of that is settled.", "It isn't clear whether one of its orbitals shifts with a band edge from r²SCAN to HSE06, which leaves its donor level and its acceptor level unsettled.", "At a charge of −2, it has 6 O at 2.16 Å, where Ti had 6 O at 1.95 Å. At a charge of +2, it has 5 O at 2.07 to 2.42 Å, where Ti had 6 O at 1.95 Å (of which 1 O is now 2.62 Å away), and 2 O atoms have moved 1.1 to 1.3 Å off their sites, and two O have formed a bond of 1.50 Å.", "At a charge of 0 it or the atoms near it can rearrange, but the best such structure that was found misses being stable by 0.02 eV where it comes nearest: it has 6 O at 2.12 to 2.54 Å, where Ti had 6 O at 1.95 Å, and one O atom has moved 1.2 Å away from the defect's site, and two O have formed a bond of 1.53 Å.", "The following capture's numbers are only for information, and aren't settled, since the energy of one of its two charges isn't. At a charge of +2 the defect can capture an electron from the conduction-band bottom, which frees 2.50 eV. Its luminescence isn't settled, since with the atoms held the charge of +1 didn't stay on the defect, so these numbers are only for information. Of that relaxation, 0.27 eV is the correction for the cell's size, mostly for the ions' polarisation beyond it. The motion and its forces are only those within the cell. By the forces that set off that motion, the phonons' mean energy is 28 meV, and so the Huang–Rhys factor is 102. The two states' parabolas cross 0.01 eV up, which is the classical barrier to capture without light. Any error in HSE06's gap passes into these energies. This capture is at the level (+2/+1), 0.83 eV above the valence-band top and 2.50 eV below the conduction-band bottom. That isn't among the levels above, since the state at a charge of +1 misses being stable by 0.09 eV where it comes nearest. In that state, with one unpaired electron and 69% of the atoms' spin on four O and one Cd, it has 5 O at 2.06 to 2.22 Å, where Ti had 6 O at 1.95 Å (of which 1 O is now 2.60 Å away), and one O atom has moved 1.2 Å away from the defect's site, and two O have formed a bond of 1.52 Å.", "The study stops at a charge of +2, though the defect may have more electrons to lose. So a level may be missing, and the formation energy too high where the Fermi level is low.", "These numbers aren't settled, and are only for information. With the Fermi level at the valence-band top, the formation energy came out at 2.56 eV at a charge of +1. Counted from the valence-band top, the runs put the level (+2/−2) at 0.74 eV.", "O₂ is taken as no richer than at 1000 K and 1 bar, and all else is at 0 K. With the Fermi level less than 0.99 eV below the conduction-band bottom its energy is below zero, so it would form until it had pushed the Fermi level back.", "In such a compound of Ti, HSE06's gap may be too wide as well as too narrow, and the levels' depths err with it. The edges' error also passes into the formation energies of charged states, and of those with a shallow or localised carrier.", "At a charge of +2, some of the holes are in a bond between the host's own O atoms. In r²SCAN the lowest such bond that we found in the perfect crystal, calculated likewise, has its own level (+2/0) 0.34 eV above the valence-band top. The perfect crystal wasn't tried with several such bonds, which may attract each other, so a level at which a second one forms may still be the host's.", "The chemical potentials rest on energies at 0 K in r²SCAN, by our DFT code, of the elements, the host and any competing phases, each relaxed within its symmetry and searched for lower magnetic states in small cells. Those phases were picked from lists of known and predicted crystals by earlier calculations and learned potentials' estimates, so one may have been missed. Unmeasured cells that seem to be only the host with a little of the guest weren't counted.", "Between the charges +2 and −2 this Cd's Bader charge changes by only 0.01 e, so the carriers that make that difference probably lie mostly on the host's atoms."], "on HSE06": ["Our DFT code then relaxed the perfect cell and ten of the defect's structures in HSE06, on the same lattice. The perfect cell's atoms hardly moved. The valence-band top is the perfect cell's highest level, moved by HSE06's step from its k-point to the true top, and the gap of 3.3 eV is HSE06's by our DFT code.", "At each structure's end our DFT code searched for a lower electronic state, with the net spin free. The atoms were held in that search, so it can miss a state that is lower only once they have moved. For the states that count it found none more than 0.03 eV lower.", "At a charge of +1 the defect was also relaxed from the structure and spin that it has in DD-RSH-CAM, which gave the state that counts, whose gain on relaxing is from there. At a charge of −1 the defect was also relaxed from the structure and spin that it has in DD-RSH-CAM, which gave the state that counts, whose gain on relaxing is from there. Last, this hybrid relaxed the defect straight from each supplied structure. At +2 that gave the state that counts, whose gain on relaxing is from there. At +1 that gave no clearly lower state that is counted.", "With r²SCAN, VASP also relaxed the states that are stable or nearly so in a larger supercell, of 130 atoms whose images lie 12.4 Å apart, and corrected them likewise. That changed their energies by −0.31 eV at +2, −0.15 eV at +1, −0.16 eV at 0, −0.11 eV at −1 and −0.05 eV at −2. HSE06 wasn't run in that cell, and its energies at those charges are given the same changes. Any other charge takes the change of the nearest one that was repeated without a trapped carrier. Where its own hole is spread and not trapped, that state takes the change of the one without it.", "As the Fermi level rises through the gap, the defect's charge goes from +2 to −2. (+2/−2) lies 0.82 eV above the valence-band top and 2.51 eV below the conduction-band bottom. It takes more than one electron at once (negative U), and there the charge +1 lies 0.50 eV higher, 0 lies 0.02 eV higher and −1 lies 0.40 eV higher.", "Counting from the valence-band top, the study from r²SCAN's energies, in the same gap, has (+2/−2) at 0.74 eV. Not all of that study's levels are settled.", "At a charge of −2, it has 6 O at 2.15 Å, where Ti had 6 O at 1.95 Å. At a charge of +2, it has 5 O at 2.07 to 2.50 Å, where Ti had 6 O at 1.95 Å (of which 1 O is now 2.71 Å away), and 2 O atoms have moved 1.1 to 1.3 Å off their sites, and two O have formed a bond of 1.46 Å.", "At a charge of 0 it can rearrange, but the best such structure that was found misses being stable by 0.02 eV where it comes nearest: it has 5 O at 2.12 to 2.22 Å, where Ti had 6 O at 1.95 Å (of which 1 O is now 2.64 Å away), and one O atom has moved 1.2 Å away from the defect's site, and two O have formed a bond of 1.46 Å.", "The defect's own relaxation in HSE06 gained 0.14 eV at +2, 0.04 eV at +1, 0.12 eV at 0, 0.04 eV at −1 and 0.05 eV at −2.", "The following capture's numbers are only for information, and aren't settled, since one of its two states isn't counted as stable. At a charge of −1 the defect can capture an electron from the conduction-band bottom, which frees 2.91 eV. The atoms then move, by 3.0 amu^½ Å in mass-weighted distance, and give 1.40 eV to phonons, so the emission peaks at 1.51 eV. Of that relaxation, 0.29 eV is the correction for the cell's size, mostly for the ions' polarisation beyond it. The motion and its forces are only those within the cell. By the forces that set off that motion, the phonons' mean energy is 60 meV, and so the Huang–Rhys factor is 23. That makes the band 0.68 eV wide at half its height in the cold, and 0.75 eV at 300 K. The two states' parabolas cross 0.41 eV up, which is the classical barrier to capture without light. Any error in HSE06's gap passes into these energies. This capture is at the level (−1/−2), 0.42 eV above the valence-band top and 2.91 eV below the conduction-band bottom. That isn't among the levels above, since the state at a charge of −1 misses being stable by 0.40 eV where it comes nearest. In that state, with one unpaired electron and 82% of the atoms' spin on two O, it has 6 O at 2.14 to 2.22 Å, where Ti had 6 O at 1.95 Å.", "The study stops at a charge of +2, though the defect may have more electrons to lose. So a level may be missing where the Fermi level is low.", "In such a compound of Ti, HSE06's gap may be too wide as well as too narrow, and the levels' depths err with it.", "At a charge of +2, some of the holes are in a bond between the host's own O atoms. In HSE06 the lowest such bond that we found in the perfect crystal, calculated likewise, has its own level (+2/0) 0.53 eV above the valence-band top. To move two of the defect's holes into one far away would cost 0.60 eV at +2. The perfect crystal wasn't tried with several such bonds, which may attract each other, so a level at which a second one forms may still be the host's."], "on DD-RSH-CAM": ["Our DFT code then relaxed the perfect cell and nine of the defect's structures in DD-RSH-CAM, on the same lattice. The perfect cell's atoms hardly moved. The valence-band top is the perfect cell's highest level, moved by DD-RSH-CAM's step from its k-point to the true top, and the gap of 4.3 eV is DD-RSH-CAM's by our DFT code. DD-RSH-CAM's share of exact exchange falls from 100% at short range to 18% at long range, which is the inverse of the crystal's electronic permittivity, and is half way between at 0.3 Å. Where a band edge is made of d levels whose shell isn't full, DD-RSH-CAM's gap can be far too wide: by 1 to 3 eV in the monoxides from MnO to NiO (Liu et al., 2020, J. Phys.: Condens. Matter 32, 015502). In our tests it is 0.7 eV too wide in TiO₂, whose shell is empty, and in LiCoO₂, whose cobalt has no moment, it is 6.5 eV where HSE06 gives 4.2.", "At each structure's end our DFT code searched for a lower electronic state, with the net spin free. The atoms were held in that search, so it can miss a state that is lower only once they have moved. For the states that count it found none more than 0.03 eV lower.", "At a charge of +1 the defect was also relaxed from the structure and spin that it has in HSE06, which gave no clearly lower state that it holds tightly. Last, this hybrid relaxed the defect straight from each supplied structure. At +2 that gave the state that counts, whose gain on relaxing is from there. At +1 that gave no clearly lower state that is counted.", "With r²SCAN, VASP also relaxed the states that are stable or nearly so in a larger supercell, of 130 atoms whose images lie 12.4 Å apart, and corrected them likewise. That changed their energies by −0.31 eV at +2, −0.15 eV at +1, −0.16 eV at 0, −0.11 eV at −1 and −0.05 eV at −2. DD-RSH-CAM wasn't run in that cell, and its energies at those charges are given the same changes. Any other charge takes the change of the nearest one that was repeated without a trapped carrier. Where its own hole is spread and not trapped, that state takes the change of the one without it.", "As the Fermi level rises through the gap, the defect's charge goes from +2 to −2. (+2/−2) lies 1.34 eV above the valence-band top and 2.92 eV below the conduction-band bottom. It takes more than one electron at once (negative U), and there the charge +1 lies 0.45 eV higher, 0 lies 0.02 eV higher and −1 lies 0.34 eV higher.", "Counting from the valence-band top, the study from r²SCAN's energies, in HSE06's gap of 3.3 eV, has (+2/−2) at 0.74 eV. That puts (+2/−2) 2.59 eV below HSE06's conduction-band bottom. Not all of that study's levels are settled.", "At a charge of −2, it has 6 O at 2.16 Å, where Ti had 6 O at 1.95 Å. At a charge of +2, it has 4 O at 2.08 to 2.22 Å, where Ti had 6 O at 1.95 Å (of which 2 O are now 2.54 to 2.75 Å away), and 2 O atoms have moved 1.1 to 1.3 Å away from the defect's site, and two O have formed a bond of 1.45 Å.", "At a charge of 0 it can rearrange, but the best such structure that was found misses being stable by 0.02 eV where it comes nearest: it has 5 O at 2.13 to 2.21 Å, where Ti had 6 O at 1.95 Å (of which 1 O is now 2.68 Å away), and one O atom has moved 1.2 Å away from the defect's site, and two O have formed a bond of 1.45 Å.", "The defect's own relaxation in DD-RSH-CAM gained 0.25 eV at +2, 0.68 eV at +1, 0.22 eV at 0, 0.67 eV at −1 and 0.11 eV at −2.", "The following capture's numbers are only for information, and aren't settled, since one of its two states isn't counted as stable. Its luminescence isn't settled, since with the atoms held the charge of +1 didn't stay on the defect, so these numbers are only for information. Of that relaxation, 0.13 eV is the correction for the cell's size, mostly for the ions' polarisation beyond it. The motion and its forces are only those within the cell. By the forces that set off that motion, the phonons' mean energy is 25 meV, and so the Huang–Rhys factor is 114. The two states' parabolas cross 0.01 eV up, which is the classical barrier to capture without light. Any error in DD-RSH-CAM's gap passes into these energies. That isn't among the levels above, since the state at a charge of +1 misses being stable by 0.45 eV where it comes nearest. In that state, with one unpaired electron and 85% of the atoms' spin on two O, it has 5 O at 2.10 to 2.22 Å, where Ti had 6 O at 1.95 Å (of which 1 O is now 2.62 Å away), and one O atom has moved 1.2 Å away from the defect's site, and two O have formed a bond of 1.45 Å.", "The study stops at a charge of +2, though the defect may have more electrons to lose. So a level may be missing where the Fermi level is low.", "At a charge of +2, some of the holes are in a bond between the host's own O atoms. In DD-RSH-CAM the lowest such bond that we found in the perfect crystal, calculated likewise, has its own level (+2/0) 1.04 eV above the valence-band top. To move two of the defect's holes into one far away would cost 0.62 eV at +2. The perfect crystal wasn't tried with several such bonds, which may attract each other, so a level at which a second one forms may still be the host's."]}, "run_times": ["HSE06 single point, with a search for lower states, in our DFT code (60 atoms): 207 s on 8 vCPUs (AMD EPYC).", "HSE06 relaxation, with a search for lower states, in our DFT code, 9 runs (60 atoms): 83 to 3,058 s each on 8 vCPUs (AMD EPYC, Intel Xeon).", "HSE06 band edges of the host in our DFT code (5 atoms): 6 s on 16 vCPUs (AMD EPYC).", "DD-RSH-CAM single point, with a search for lower states, in our DFT code (60 atoms): 386 s on 8 vCPUs (AMD EPYC).", "DD-RSH-CAM relaxation, with a search for lower states, in our DFT code, 10 runs (60 atoms): 120 to 6,879 s each on 8 vCPUs (AMD EPYC, AMD EPYC 9755, Intel Xeon).", "DD-RSH-CAM band edges of the host in our DFT code (5 atoms): 7 s on 16 vCPUs (AMD EPYC).", "HSE06 relaxation, with a search for lower states, in our DFT code, 3 runs (60 atoms): 19 to 32 s each on one H100.", "HSE06 single point, with a search for lower states, in our DFT code (60 atoms): 17 s on one H100.", "DD-RSH-CAM relaxation, with a search for lower states, in our DFT code (60 atoms): 47 s on one H100.", "DD-RSH-CAM single point, with a search for lower states, in our DFT code (60 atoms): 34 s on one H100.", "HSE06 single point of a reference in our DFT code, 2 runs (2 atoms): 36 to 37 s each on 8 vCPUs (AMD EPYC).", "r²SCAN single point, with a search for lower states, in our DFT code, 3 runs (60 atoms): 29 to 48 s each on 8 vCPUs (AMD EPYC).", "r²SCAN single point of a reference in our DFT code, 2 runs (2 atoms): 3 to 6 s each on 8 vCPUs (AMD EPYC)."]}